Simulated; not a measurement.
{"formula": "SnSb3As", "space_group": "Cc", "property": "orbital make-up of the electronic states", "method": {"name": "r²SCAN+rVV10, with Löwdin's projections of the states", "program": "our DFT code", "known_error": "In our tests on 61 crystals, our DFT code and VASP agreed within 0.05 eV on a centre and 1 point on a share nine times in ten, but another choice of orbitals often changes a share by 10 to 60% of itself, and typically moves a centre by 0.1 eV, or by 0.3 for an early metal's d and 0.7 for a metal's p."}, "notes": ["Our DFT code projects the states on free atoms' orbitals, made orthogonal by Löwdin's method, and our own script averages over energy, so counts and shares are approximate.", "A shell's centre is the mean energy of the middle 80% of its filled states, over all its element's atoms, and its marks are the means around their 10% and 90% points. Its count includes its share of the bonds, so a formally empty shell has one too.", "Energies are from the valence-band top, and states are counted down to −17 eV. A shell may have gaps between its marks, so its centre is a mean and needn't be a level. Weight in a distant band can pull a mark far out, and the centre too.", "The shares of the highest filled and the lowest empty state are means over any states that are degenerate with them. Those within 0.3 eV can differ, since a flatter band nearby can outweigh that state.", "The rest of the states lies in shells that aren't named, such as most elements' outer s, or in no orbital, as between the atoms.", "These states are calculated without spin–orbit coupling, which would split Sb 5p and Sn 5p."], "caution": "The crystal's structure or ground state is in some doubt; see the notes after the results.", "structure": {"cell": {"a": 11.936, "b": 6.609, "c": 7.99, "beta": 100.74}, "sites": [["Sn", "4a", 0, 0.0798, 0], ["Sb", "4a", 0.0316, 0.3911, 0.2544], ["Sb", "4a", 0.2206, 0.3428, 0.7385], ["Sb", "4a", 0.3624, 0.3245, 0.1723], ["As", "4a", 0.1785, 0.1403, 0.4455]], "relaxed_in": "r²SCAN+rVV10", "starting_structure": "a calculated one from the Alexandria database"}, "values": {"filled_shells": {"Sn 5s": {"electrons_per_atom": 1.5, "centre_eV": -7.37, "lower_mark_eV": -11.1, "upper_mark_eV": -4.0}, "Sn 5p": {"electrons_per_atom": 2.4, "centre_eV": -3.49, "lower_mark_eV": null, "upper_mark_eV": -0.8}, "Sb 5s": {"electrons_per_atom": 1.8, "centre_eV": -8.81, "lower_mark_eV": -11.6, "upper_mark_eV": -3.5}, "Sb 5p": {"electrons_per_atom": 3.1, "centre_eV": -2.76, "lower_mark_eV": -7.3, "upper_mark_eV": -0.8}, "As 4s": {"electrons_per_atom": 1.8, "centre_eV": -10.59, "lower_mark_eV": -12.5, "upper_mark_eV": -4.5}, "As 4p": {"electrons_per_atom": 3.4, "centre_eV": -2.99, "lower_mark_eV": -7.4, "upper_mark_eV": -0.9}}, "shares_within_0.3_eV_of_the_valence_band_top_percent": {"Sb 5p": 58, "As 4p": 18, "Sn 5p": 11, "Sb 5s": 9, "As 4s": 2, "the rest": 2}, "shares_within_0.3_eV_of_the_conduction_band_bottom_percent": {"Sb 5p": 52, "Sn 5s": 17, "As 4p": 14, "Sb 5s": 7, "Sn 5p": 4, "As 4s": 3, "the rest": 3}, "shares_of_the_highest_filled_state_percent": {"Sb 5p": 59, "As 4p": 21, "Sb 5s": 7, "Sn 5p": 7, "As 4s": 4, "the rest": 2}, "shares_of_the_lowest_empty_state_percent": {"Sb 5p": 51, "Sn 5s": 25, "As 4p": 14, "Sb 5s": 5, "As 4s": 3, "Sn 5p": 1, "the rest": 2}}, "ground_state": {"method": "r²SCAN+rVV10", "program": "our DFT code", "energy_above_hull_meV_per_atom": 86, "magnetic_order": "none"}, "notes_on_the_results": {"notes": ["Part of Sn 5p lies far down, among the s bands, which pull its lower mark down to −10.1 eV, so that isn't given as a value.", "The remaining notes are on the crystal's structure and ground state.", "In r²SCAN+rVV10, a gap as narrow as this crystal's is often half the real one, or less."]}, "run_times": {"this_property": ["Our DFT code, r²SCAN+rVV10 single point with density of states (10 atoms, 100 k-points, 700-point k-mesh for the density of states): 2.2 min on 16 vCPUs (Intel Xeon)."]}}